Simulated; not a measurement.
{"formula": "Cu2MoSe4", "space_group": "P-42m", "property": "lattice thermal conductivity", "of": {"temperature_K": 300}, "method": {"name": "the phonons' Boltzmann equation with three-phonon, four-phonon and isotope scattering, and wave-like tunnelling between branches, on forces from r²SCAN+rVV10", "program": "The DFT code, phono3py 4.13 and FourPhonon 1.3, with our own scripts for the force constants", "known_error": "In our test of r²SCAN+rVV10 near 300 K on 14 crystals of layers or chains, and none of molecules, it was typically a factor of 1.4 from the measured value, and mostly too high."}, "notes": ["The crystal is taken as perfectly ordered, and any mixing of its elements on one kind of site, as in a solid solution, would usually lower the conductivity, and greatly if their masses differ widely.", "The conductivity is a mean over directions, for the perfect lattice as it is at 0 K, whether or not that survives to this temperature.", "The force constants were fitted to the forces in 148 randomly displaced supercells, with Born charges found by perturbation theory with r²SCAN.", "Across weak bonds the value is the least sure: in three layered crystals, other random supercells moved it by 11 to 24%, and the ratio of the best direction to the worst by up to 37%.", "The strongest bonds set the cubic forces' share, which says little of a loosely held atom.", "The carriers' medians are weighted by the heat that each mode carries, and that of the free path needn't be the product of the other two. These medians follow whichever modes still carry the heat, so more scattering can raise them.", "The carriers' speed along a direction is only its part that way, and the figures that name no direction are of the mean.", "Branches are counted from the lowest at each wavevector.", "The phonons' mesh has 1,331 wavevectors, and a listed mode's share of the heat is that of all its equivalent wavevectors together. The modes nearest Γ also stand for the longer waves that the mesh misses, so their shares, and those of the lowest frequencies, depend on the mesh.", "Tunnelling between branches is in the conductivity, and is left out of the shares of the heat and of the medians.", "The grains' walls are taken to scatter every phonon. The values by axis within one grain include tunnelling.", "Wavevectors q are in the reciprocal axes of the conventional cell.", "The remaining notes are on the crystal's structure and ground state.", "r²SCAN+rVV10 puts Cu's and Ag's filled d levels too high, so such a compound's gap is typically 0.6 to 1.1 eV too narrow, and can close."], "values": {"conductivity_W_per_m_K": 4.9, "conductivity_by_axis_W_per_m_K": {"a": 6.7, "b": 6.7, "c": 1.2}, "isotopically_pure_conductivity_W_per_m_K": 5.0, "conductivity_in_100_nm_grains_W_per_m_K": 3.2, "conductivity_by_axis_within_one_100_nm_grain_W_per_m_K": {"a": 4.4, "b": 4.4, "c": 0.71}, "frequency_below_which_heat_is_carried_in_100_nm_grains_cm-1": {"50%": 48, "90%": 100}, "percent_of_heat_by_the_lowest_three_branches_in_100_nm_grains": 68, "lattice_thermal_diffusivity_mm2_per_s": 3.0, "isochoric_heat_capacity_MJ_per_m3_K": 1.64, "heat_carriers": {"median_free_path_nm": 46, "median_speed_km_per_s": 1.8, "median_lifetime_ps": 21, "percent_of_heat_capacity_that_carries_half_the_heat": 1.9}, "heat_carriers_along_the_best_direction": {"median_speed_km_per_s": 1.5, "median_lifetime_ps": 20, "percent_of_heat_capacity_that_carries_half_the_heat": 1.3}, "heat_carriers_along_the_worst_direction": {"median_speed_km_per_s": 1.1, "median_lifetime_ps": 34, "percent_of_heat_capacity_that_carries_half_the_heat": 0.34}, "frequency_below_which_heat_is_carried_cm-1": {"50%": 41, "90%": 89}, "percent_of_heat_by_frequency_cm-1": {"0 to 20": 9, "20 to 40": 39, "40 to 60": 27, "60 to 80": 11, "80 to 100": 7, "100 to 120": 2, "over 120": 5}, "percent_of_heat_by_branch": {"1": 15, "2": 29, "3": 34, "4": 5, "5": 5, "6": 5, "7 to 21": 7}, "modes_that_carry_the_most_heat": [{"branch": 3, "at": "q = (1/11, 0, 1/11)", "equivalent_wavevectors": 8, "frequency_cm-1": 25, "speed_km_per_s": 3.8, "lifetime_ps": 46, "percent_of_heat": 3.4}, {"branch": 3, "at": "q = (1/11, 1/11, 1/11)", "equivalent_wavevectors": 8, "frequency_cm-1": 30, "speed_km_per_s": 3.4, "lifetime_ps": 63, "percent_of_heat": 3.2}, {"branch": 3, "at": "q = (1/11, 0, 0)", "equivalent_wavevectors": 4, "frequency_cm-1": 23, "speed_km_per_s": 4.1, "lifetime_ps": 61, "percent_of_heat": 3.0}, {"branch": 3, "at": "q = (1/11, 1/11, 0)", "equivalent_wavevectors": 4, "frequency_cm-1": 29, "speed_km_per_s": 3.5, "lifetime_ps": 92, "percent_of_heat": 2.9}, {"branch": 2, "at": "q = (2/11, 1/11, 1/11)", "equivalent_wavevectors": 16, "frequency_cm-1": 30, "speed_km_per_s": 2.5, "lifetime_ps": 43, "percent_of_heat": 2.0}, {"branch": 2, "at": "q = (1/11, 0, 0)", "equivalent_wavevectors": 4, "frequency_cm-1": 10, "speed_km_per_s": 1.8, "lifetime_ps": 190, "percent_of_heat": 1.9}, {"branch": 3, "at": "q = (2/11, 1/11, 1/11)", "equivalent_wavevectors": 16, "frequency_cm-1": 47, "speed_km_per_s": 3.3, "lifetime_ps": 20, "percent_of_heat": 1.7}, {"branch": 2, "at": "q = (2/11, 1/11, 0)", "equivalent_wavevectors": 8, "frequency_cm-1": 29, "speed_km_per_s": 2.6, "lifetime_ps": 48, "percent_of_heat": 1.3}], "heat_capacity_weighted_anharmonic_linewidth_percent_of_frequency": 1.2, "cubic_forces_at_classical_thermal_displacements_percent_of_harmonic": 18, "four_phonon_percent_of_heat_carrying_phonons_scattering": 11, "tunnelling_percent_of_conductivity": 2}, "structure": {"cell": {"a": 5.497, "c": 5.48}, "sites": [["Cu", "2e", 0.5, 0, 0], ["Mo", "1a", 0, 0, 0], ["Se", "4n", 0.2441, 0.2441, 0.2566]], "relaxed_in": "r²SCAN+rVV10", "starting_structure": "a calculated one from the Alexandria database"}, "ground_state": {"method": "r²SCAN+rVV10", "program": "dft", "energy_above_hull_meV_per_atom": 45, "magnetic_order": "none"}, "notes_on_the_results": {"notes": ["The conductivity would be 14% higher without four-phonon scattering, and 4% lower in the relaxation-time approximation.", "Our own correction for the longest sound waves, which phono3py's mesh samples poorly, gives 8% of the conductivity.", "By the fitted force constants, the lowest optical mode at Γ is 77 cm⁻¹, with 70% of its kinetic energy on Se and 29% on Cu; and the lowest mode of the waves that double the cell, at Z, is 26 cm⁻¹, moving the atoms mostly perpendicular to c, with 57% of its kinetic energy on Se, 25% on Cu and 17% on Mo. Under 40 cm⁻¹ the fit can be off by tens of cm⁻¹, and can hide a weak instability. A mode can be low because its atoms are heavy, so these shares needn't show which atom is held most loosely.", "A separate calculation of its harmonic spectrum, by frozen waves, found no imaginary mode at its own wavevectors.", "The remaining notes are on the crystal's structure and ground state.", "Another structure of this formula, one built by analogy with a form of Cu₂WSe₄, in space group I-42m, lies 8 meV per atom below the crystal."]}, "run_times": {"this_property": ["Drawing of randomly displaced supercells: 1 s on 4 vCPUs (Intel Xeon).", "r²SCAN+rVV10 single point, 110 runs: from 7 s to 30 s (both of those: 28 atoms, 12 k-points) on 16 vCPUs, summing to 22 min.", "r²SCAN+rVV10 single point, 42 runs: from 15 s (21 atoms, 9 k-points) to 31 s (21 atoms, 18 k-points) on 4 vCPUs, summing to 17 min.", "r²SCAN DFPT permittivity and Born charges with their ground state (7 atoms, 128 k-points, further k-points of its own for the field's response): 18 s on 16 vCPUs (AMD EPYC).", "phono3py and FourPhonon, phonon Boltzmann transport with three-phonon scattering and randomly sampled four-phonon processes, after a fit of force constants to given forces (7 atoms, 1,331 three-phonon q-points): 2.7 min on 16 vCPUs (AMD EPYC).", "Together these used 7.7 vCPU-hours."]}}